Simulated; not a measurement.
{"formula": "PrAlO3", "space_group": "R-3c", "property": "the elastic constants, and the bulk, shear and Young's moduli", "method": {"name": "small strains, starting from the crystal as relaxed in PBEsol", "program": "our DFT code", "run_in": "PBEsol", "as_run": ["Our DFT code strained the relaxed crystal, in PBEsol."], "in_general": "The cell is strained slightly along each independent direction, its atoms are relaxed, and the elastic constants are read from the stresses, in the ground state's own method and magnetic order. The moduli are Hill's means for a dense polycrystal at 0 K. They say how a perfect crystal gives at first, and nothing of when it yields or breaks. Our DFT code, VASP or ABINIT gives the forces and stresses, and our own scripts fit the constants to them. Outside our DFT code they also relax the atoms, and they correct VASP's stress for its cutoff.", "caveats": ["Our PAW files hold the 4f electrons of Pr in the core, as those of a trivalent ion, so its 4f moments and levels are left out unless a method treats that shell by name."]}, "notes": ["Our DFT code strained the relaxed crystal, in PBEsol."], "structure": {"cell": {"a": 5.345, "c": 12.944}, "sites": [["Pr", "6a", 0, 0, 0.25], ["Al", "6b", 0, 0, 0], ["O", "18e", 0.455, 0, 0.25]], "relaxed_in": "PBEsol", "starting_structure": "a calculated one from the Materials Project"}, "values": {"bulk_modulus_in_GPa": 199, "shear_modulus_in_GPa": 114, "Young's_modulus_in_GPa": 288}, "notes_on_the_results": {"notes": ["Elastic constants in GPa (atoms relaxed under strains of about 1%, x along a and y in the plane of a and b): C₁₁ = 353, C₁₂ = 140, C₁₃ = 103, C₃₃ = 396, C₄₄ = 125, C₁₄ = 41.5.", "A polycrystal, by Hill's mean: bulk modulus 199 GPa, shear modulus 114 GPa, Young's modulus 288 GPa, Poisson's ratio 0.26."]}, "run_times": {"this_calculation": ["Our DFT code, PBEsol relaxation in a fixed cell for the elastic constants, 5 runs (10 atoms, 6×6×6 k-mesh): from 5 s (1 step) to 66 s (16 steps) on 4 vCPUs (AMD EPYC), summing to 2.6 min."]}}